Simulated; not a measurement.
{"formula": "MnGeS3", "space_group": "P2_1/c", "property": "relaxed structure and formation energy", "method": {"name": "r²SCAN+rVV10", "program": "dft", "known_error": "On layered crystals in our tests, it missed measured formation enthalpies by 0.08 eV per atom and volumes by 1.9% on average. Its competing phases and elements may have used any of our builds. Put on one zero, their energies agreed within 0.13 meV per atom in nine of ten, but about one magnetic run in fifty ended in another state."}, "notes": ["The hull is built from a list of measured and predicted phases of these elements, in the same method. Most of those were relaxed by a learned potential and then loosely by DFT, which in a few left the potential's cell as it was.", "In our tests the cohesive energies of 22 transition metals missed by 0.4 eV per atom on average, and a compound carries its elements' errors in proportion.", "A label such as S1 counts that element's sites, in the structure's order.", "Our list of phases has no other structure of this formula, so none was compared.", "A non-collinear magnetic order, of which none was calculated, may be lower.", "Its gap is called direct or indirect in the zone of the magnetic cell, which is twice as large as the crystal's primitive cell and folds its bands.", "Without a U, the gap in r²SCAN+rVV10 of a compound with moments on an open d shell can be several times too narrow.", "r²SCAN+rVV10 can choose the wrong magnetic order, or give one to a crystal that really has none."], "caution": "Some of these results are doubtful; see the notes after them.", "values": {"formation_energy_eV_per_atom": -0.631, "energy_above_hull_meV_per_atom": 62, "cohesive_energy_eV_per_atom": 3.98, "band_gap_eV": 1.79, "gap_is_direct": false, "least_direct_gap_eV": 1.93, "density_g_per_cm3": 3.11, "volume_Å3_per_atom": 23.92, "magnetic_order": "antiferromagnetic", "kind_of_order_is_decided_in_this_method": true, "net_moment_μB_per_formula_unit": 0.0, "dimensions_of_bonding": 2, "is_polar": false, "nearest_neighbours_Å": {"Ge–S": 2.21, "Mn–S": 2.44}, "neighbours": {"Mn": "5 S at 2.44 to 2.64 Å and 1 Mn at 3.07 Å", "Ge": "4 S at 2.21 to 2.24 Å [GeS₄ tetrahedron, angles 98 to 117°]", "S1": "1 Ge at 2.24 Å and 3 Mn (1 at 2.51, 1 at 2.56 and 1 at 2.64 Å)", "S2": "1 Ge at 2.23 Å and 2 Mn at 2.44 and 2.47 Å", "S3": "2 Ge at 2.21 and 2.22 Å (103° apart)"}, "shortest_distances_of_other_pairs_Å": {"Mn–Ge": 3.16, "Ge–Ge": 3.46}, "lowest_mixture_of_other_formulas": [{"formula": "Mn2GeS4", "space_group": "Pnma", "share_of_atoms": 0.7, "formation_energy_eV_per_atom": -0.819}, {"formula": "GeS2", "space_group": "I-42d", "share_of_atoms": 0.3, "formation_energy_eV_per_atom": -0.399, "structure_is_from": "the Materials Project"}], "energy_above_that_mixture_meV_per_atom": 62}, "structure": {"cell": {"a": 8.57, "b": 8.349, "c": 6.698, "beta": 93.41}, "sites": [["Mn", "4e", 0.011, 0.066, 0.2147], ["Ge", "4e", 0.3041, 0.6971, 0.4934], ["S", "4e", 0.0816, 0.6631, 0.9577], ["S", "4e", 0.2148, 0.0532, 0.9764], ["S", "4e", 0.4651, 0.7544, 0.7534]], "relaxed_in": "r²SCAN+rVV10", "before_relaxation": {"source": "a calculated one from the Open Quantum Materials Database", "space_group": "P2_1/c", "cell": {"a": 8.015, "b": 9.449, "c": 6.817, "beta": 92.57}, "sites": [["Mn", "4e", 0.0148, 0.0225, 0.2407], ["Ge", "4e", 0.2932, 0.7058, 0.505], ["S", "4e", 0.0504, 0.672, 0.9794], ["S", "4e", 0.2215, 0.0236, 0.9891], ["S", "4e", 0.4661, 0.7429, 0.7667]]}}, "notes_on_the_results": {"notes": ["DFT reaches this structure both by itself and after a learned potential has taken the relaxation's first steps. No distortion of lower symmetry was looked for, except any that an order of spins or orbitals brings, so the crystal may be unstable against one.", "The crystal's relaxation moved far from the starting structure.", "Through its 5 S, Mn shares edges with 2 Mn and 1 Ge, and corners with 4 Mn (Mn–S–Mn 108 to 124°) and 3 Ge. Through its 4 S, Ge shares an edge with 1 Mn, and corners with 3 Mn and 2 Ge (Ge–S–Ge 103°).", "The strongest bonds, judged by their lengths, form layers, and the shortest contact between those is S–S at 3.58 Å.", "The formation energy is relative to antiferromagnetic δ-Mn (lower in r²SCAN+rVV10 than its usual form), diamond Ge and orthorhombic S₈."]}, "run_times": {"relaxation_and_ground_state": ["The learned potential PET-OMat, first guess at the structure, which DFT may not use (20 atoms): 11 s on 4 vCPUs (AMD EPYC).", "r²SCAN+rVV10 single point, 25 runs (spin-polarised): from 7 s (20 atoms, 24 k-points, light settings) to 24 s (20 atoms, 90 k-points, light settings) on 16 vCPUs (AMD EPYC), summing to 5.6 min.", "r²SCAN+rVV10 relaxation, 10 runs (spin-polarised): from 11 s (20 atoms, 24 k-points, 2 steps) to 72 s (40 atoms, 12 k-points, 8 steps) on 16 vCPUs (AMD EPYC), summing to 5.2 min.", "r²SCAN+rVV10 single point with band energies, 3 runs (40 atoms, 48 k-points, spin-polarised): from 56 s (bands at 36 k-points) to 82 s (bands at 25 k-points) on 16 vCPUs (AMD EPYC), summing to 3.6 min.", "Together these used 3.9 vCPU-hours."]}}